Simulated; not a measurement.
{"formula": "Ca2Mg(NO3)6·12H2O", "space_group": "R-3", "property": "effective masses", "method": {"name": "r²SCAN+rVV10 without spin–orbit coupling or phonons, as the bare bands' conductivity masses, averaged over each edge's carriers at 300 K", "program": "The DFT code and BoltzTraP2 26.3.1"}, "notes": ["A carrier's mass is the harmonic mean over directions.", "The distance to the next band is the least at one k-point, among the states within 0.1 eV of the edge.", "A density-of-states mass gives the effective density of states at 300 K, and can lie under the conductivity mass where a band isn't parabolic.", "Values are capped at 50 mₑ. A heavier mass is only rough, and the interpolation's noise can make it far too light.", "Coordinates of k are in the reciprocal axes of the conventional cell.", "The remaining notes are on the crystal's structure and ground state.", "In a crystal of molecules, the gap in r²SCAN+rVV10 was typically 35 to 45% narrower than by G₀W₀ in our tests."], "values": {"electron_mass_mₑ": 33, "electron_masses_by_direction_mₑ": {"in the ab plane": "over 50", "along c": 19}, "electron_density_of_states_mass_mₑ": 18, "effective_density_of_conduction_states_at_300_K_per_cm3": 1.9e+21, "conduction_bottom_at": "Γ", "distance_to_the_next_conduction_band_eV": 0.0, "hole_mass_mₑ": "over 50", "hole_masses_by_direction_mₑ": {"in the ab plane": "over 50", "along c": "over 50"}, "hole_density_of_states_mass_mₑ": 36, "effective_density_of_valence_states_at_300_K_per_cm3": 5.5e+21, "valence_top_at": "near k = (0.21, 0.15, 0.42)", "distance_to_the_next_valence_band_eV": 0.0}, "structure": {"cell": {"a": 10.261, "c": 19.243}, "sites": [["Ca", "6c", 0, 0, 0.2843], ["Mg", "3a", 0, 0, 0], ["N", "18f", 0.0537, 0.4618, 0.882], ["H", "18f", 0.0082, 0.2198, 0.3821], ["H", "18f", 0.0444, 0.5156, 0.6374], ["H", "18f", 0.0769, 0.2175, 0.5955], ["H", "18f", 0.0877, 0.8714, 0.8968], ["O", "18f", 0.026, 0.8463, 0.8073], ["O", "18f", 0.0278, 0.7594, 0.4756], ["O", "18f", 0.0555, 0.5429, 0.9319], ["O", "18f", 0.0801, 0.8705, 0.6362], ["O", "18f", 0.0846, 0.1971, 0.9432]], "relaxed_in": "r²SCAN+rVV10", "starting_structure": "a calculated one from the Materials Cloud three-dimensional crystals database, as copied in the data set Massive Atomic Diversity"}, "ground_state": {"method": "r²SCAN+rVV10", "program": "dft", "energy_above_hull_meV_per_atom": 0, "magnetic_order": "none"}, "notes_on_the_results": {"notes": ["Electrons, whose edge lies at Γ: 51 mₑ in the ab plane and 19.1 along c, with a harmonic mean of 32.7. Their density-of-states mass, with all bands and valleys, is 18.1 mₑ. At the edge's own wavevector, the next band lies 0.05 eV higher. Among the states within 0.1 eV of the edge, that vertical distance falls to zero.", "The valence band comes within 0.02 eV of its top at Γ too.", "Holes, whose edge lies at a point near k = (0.21, 0.15, 0.42): 68 mₑ in the ab plane and 64 along c, with a harmonic mean of 66. Their band comes within 0.02 eV of that edge at Γ, where the gap counts as direct. Their density-of-states mass, with all bands and valleys, is 36.2 mₑ. At the edge's own wavevector, the next band lies 0.03 eV lower. Among the states within 0.1 eV of the edge, that vertical distance falls to zero.", "The interpolation failed our checks on a uniform k-mesh of 108 points, so these masses are from one of 324, with any finer points near the band edges."], "on_the_method": {"known_error": "We have no test on crystals of molecules or on bands as narrow as its electrons' and holes', whose masses depend strongly on the functional, and whose real carriers often hop as small polarons."}}, "run_times": {"this_property": ["r²SCAN+rVV10 single point with band energies, 10 runs (63 atoms, 3×3×3 k-mesh): from 4 s (bands at 1 k-point) to 2.5 min (bands at 320 k-points) on 16 vCPUs, summing to 11 min.", "BoltzTraP2, band interpolation and Boltzmann transport, 2 runs (63 atoms, 12 bands): 4 s (67 irreducible k-points) and 4 s (411 irreducible k-points) on 4 vCPUs (AMD EPYC).", "Together these used 2.9 vCPU-hours."]}}